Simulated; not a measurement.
{"formula": "Ca2Au2BiSb", "space_group": "Pm", "property": "Mössbauer parameters", "of": {"nucleus": "121Sb"}, "method": {"name": "r²SCAN+rVV10", "program": "dft", "known_error": "In our tests its isomer shifts missed 16 measured ones by 0.5 mm/s on average, and its quadrupole couplings missed 83 measured ones of various elements, three of them Sb's, by 10% in the median."}, "notes": ["The parameters are for atoms at rest. Velocities are for the γ ray of 37.13 keV. The coupling is eQVzz, for the ground level's tabulated quadrupole moment Q of −543 mb (Stone, IAEA, INDC(NDS)-0833, 2021). A site's number counts its element's sites in the structure's order.", "The isomer shift is against InSb, from the density at the nucleus by a straight line that is fitted to the measured shifts of 16 sites. In our tests that line put InSb itself at +0.47 mm/s, and not at zero. How well it ranks similar crystals hasn't been tested.", "Spin–orbit coupling is left out, which can move the gradients at and beside Au, Bi and Sb. In our tests it moved some heavy elements' by next to nothing, and Bi's in Bi₂Se₃ by over half."], "caution": "Some of these results are doubtful; see the notes after them.", "structure": {"cell": {"a": 11.772, "b": 4.808, "c": 11.771, "beta": 109.46}, "sites": [["Ca", "1a", 0, 0, 0], ["Ca", "1a", 0.246, 0, 0.7422], ["Ca", "1a", 0.4958, 0, 0.4959], ["Ca", "1a", 0.7433, 0, 0.2464], ["Ca", "1b", 0.1206, 0.5, 0.3707], ["Ca", "1b", 0.374, 0.5, 0.1207], ["Ca", "1b", 0.6184, 0.5, 0.8683], ["Ca", "1b", 0.8723, 0.5, 0.6249], ["Au", "1a", 0.0025, 0, 0.7531], ["Au", "1a", 0.2491, 0, 0.4932], ["Au", "1a", 0.4952, 0, 0.2503], ["Au", "1a", 0.7465, 0, 0.9959], ["Au", "1b", 0.1283, 0.5, 0.1226], ["Au", "1b", 0.365, 0.5, 0.8648], ["Au", "1b", 0.6169, 0.5, 0.616], ["Au", "1b", 0.8653, 0.5, 0.3724], ["Bi", "1a", 0.4947, 0, 0.9946], ["Bi", "1a", 0.7465, 0, 0.7459], ["Bi", "1a", 0.9955, 0, 0.4968], ["Bi", "1b", 0.8718, 0.5, 0.1217], ["Sb", "1a", 0.2475, 0, 0.2462], ["Sb", "1b", 0.1224, 0.5, 0.8724], ["Sb", "1b", 0.37, 0.5, 0.6186], ["Sb", "1b", 0.6199, 0.5, 0.3711]], "relaxed_in": "r²SCAN+rVV10", "starting_structure": "a calculated one from the Open Quantum Materials Database"}, "values": {"sites": {"Sb1": {"isomer_shift_mm_per_s": 0.47, "quadrupole_coupling_mm_per_s": 0.5, "Vzz_1e21_V_per_m2": -1.13, "asymmetry": 0.69, "Vzz_axis": "at 46° to its shortest bond (to Au)"}, "Sb2": {"isomer_shift_mm_per_s": 0.46, "quadrupole_coupling_mm_per_s": 0.38, "Vzz_1e21_V_per_m2": -0.86, "asymmetry": 0.61, "Vzz_axis": "at 39° to its shortest bond (to Au)"}, "Sb3": {"isomer_shift_mm_per_s": 0.45, "quadrupole_coupling_mm_per_s": 0.12, "Vzz_1e21_V_per_m2": -0.27, "asymmetry": 0.8, "Vzz_axis": "at 31° to its shortest bond (to Au)"}, "Sb4": {"isomer_shift_mm_per_s": 0.47, "quadrupole_coupling_mm_per_s": 0.35, "Vzz_1e21_V_per_m2": -0.8, "asymmetry": 0.0, "Vzz_axis": "at 49° to its shortest bond (to Au)"}}, "mean_isomer_shift_mm_per_s": 0.46}, "ground_state": {"method": "r²SCAN+rVV10", "program": "dft", "energy_above_hull_meV_per_atom": 9, "magnetic_order": "none"}, "notes_on_the_results": {"notes": ["At Sb1, a coarser mesh of k-points changes the quadrupole coupling by 0.04 mm/s.", "At Sb2, a coarser mesh of k-points changes the quadrupole coupling by 0.03 mm/s.", "At Sb3, a coarser mesh of k-points changes the quadrupole coupling by 0.03 mm/s.", "At Sb4, a coarser mesh of k-points changes the quadrupole coupling by 0.03 mm/s.", "By Löwdin's projections, Sb1's valence shell holds 1.67 s and 3.92 p electrons, of which the p orbital along the axis of Vzz holds 1.31 electrons, and the two across it 1.30 each on average; Sb2's valence shell holds 1.67 s and 3.91 p electrons, of which the p orbital along the axis of Vzz holds 1.31 electrons, and the two across it 1.30 each on average; Sb4's valence shell holds 1.67 s and 3.92 p electrons, of which the p orbital along the axis of Vzz holds 1.31 electrons, and the two across it 1.30 each on average. These counts move charge from anions to cations, so they compare only between sites with like neighbours, and to about 0.03 electron. In our tests an imbalance of under 0.2 electron followed the gradient poorly. In a few test crystals an s electron was worth about −19 mm/s of shift, and a p electron +1.", "The remaining notes are on the crystal's structure and ground state.", "The ground state's bands, in r²SCAN+rVV10, touch or overlap only slightly, and that functional can close a real gap.", "Spin–orbit coupling takes the ground state's density of states at the Fermi level from 0.04 to 0.07 per eV per atom."]}, "run_times": {"this_property": ["r²SCAN+rVV10 single point with electric field gradients, 2 runs (24 atoms): 57 s (144 k-points) and 4.5 min (330 k-points) on 16 vCPUs (Intel Xeon).", "r²SCAN+rVV10 single point (24 atoms, 144 k-points): 2.2 min on 16 vCPUs (Intel Xeon).", "Together these used 2.0 vCPU-hours."]}}